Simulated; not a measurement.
{"formula": "Na2PbMnCl6", "space_group": "R3", "property": "Bader charges", "method": {"name": "r²SCAN+U+rVV10 (U = 1.7 eV on Mn), with Bader's analysis of the density", "program": "our DFT code", "known_error": "In our tests on over 100 crystals, our DFT code's and VASP's mean charges of an element differed by 0.01 e in the median, and by about 0.3 e at most, in perchlorates, where our DFT code's match a calculation with all the electrons."}, "notes": ["A Bader charge is not an oxidation state: in a salt it's usually smaller, and in an alloy it also counts how the atoms share the space.", "Our own script averages the atoms' charges, and gives any maximum of the density on a bond between two like atoms of a non-metal or metalloid to those atoms.", "The values leave out spin–orbit coupling.", "The remaining notes are on the crystal's structure and ground state.", "In our tests on five chlorides and bromides, the gap in r²SCAN with a U was up to 1.5 eV too narrow.", "With spin–orbit coupling a gap in r²SCAN+U+rVV10 is usually too narrow, so it needn't be nearer the real one than the gap without.", "r²SCAN+U+rVV10 can choose the wrong magnetic order, or give one to a crystal that really has none."], "structure": {"cell": {"a": 6.873, "c": 18.531}, "sites": [["Na", "3a", 0, 0, 0], ["Na", "3a", 0, 0, 0.4915], ["Pb", "3a", 0, 0, 0.1972], ["Mn", "3a", 0, 0, 0.6908], ["Cl", "9b", 0.0069, 0.362, 0.4266], ["Cl", "9b", 0.0388, 0.6575, 0.268]], "relaxed_in": "r²SCAN+U+rVV10 (U = 1.7 eV on Mn)", "starting_structure": "a calculated one from the Alexandria database"}, "values": {"mean_charges_e": {"Na": 0.88, "Pb": 1.34, "Mn": 1.47, "Cl": -0.76}, "mean_basin_volumes_Å3": {"Na": 9.1, "Pb": 24.3, "Mn": 11.6, "Cl": 32.7}}, "ground_state": {"method": "r²SCAN+U+rVV10", "program": "our DFT code", "energy_above_hull_meV_per_atom": 39, "magnetic_order": "antiferromagnetic"}, "run_times": {"this_property": ["Our DFT code, r²SCAN+U+rVV10 single point with Bader charges (20 atoms, 100 k-points, spin-polarised): 1.8 min on 16 vCPUs (Intel Xeon)."]}}